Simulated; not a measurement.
{"formula": "CsSrUCl6", "space_group": "P-31c", "property": "refractive index and optical absorption", "method": {"name": "r²SCAN+U by independent particles, moved to HSE06's gap, without excitons, local fields, phonons or spin–orbit coupling", "program": "dft", "known_error": "We have no test on magnets, and in our tests on 54 other crystals with direct gaps over 1.2 eV, it missed the refractive index measured below the gap by 3% on average."}, "notes": ["In a magnet one shift for all transitions is crude, and those within an ion's own shell, which colour many such crystals, are missing. With uranium, spin–orbit coupling could lower the edge by anything from almost nothing to about 1.2 eV, and no value from this spectrum is corrected for that. If p, d or f levels of uranium form a band edge, spin–orbit coupling mixes them, which can brighten a weak or forbidden transition, though not one that parity forbids. r²SCAN+U misplaces the f levels of uranium, so the transitions from or to them are unreliable.", "Spin–orbit coupling, which is left out, splits a partly filled f shell, and may change the gap and this spectrum markedly.", "The onsets share the error of HSE06's gap. We have no test on such magnets, and in our tests on four magnetic dioxides of actinides HSE06 missed the measured gap by 0.3 eV on average.", "The remaining notes are on the crystal's structure and ground state.", "The ground state's moments on uranium are the spins alone, without the orbital moments that spin–orbit coupling brings. The real moments on uranium, and their order, may be quite different, or they may vanish.", "In our tests on UO₂, CeO₂ and CeF₃, the gap in r²SCAN+U was about 1 to 3 eV too narrow (against the measured gaps in Chen and Kaltsoyannis, J. Phys. Chem. C 126, 11426, 2022; Lukens et al., Chemical Science, 2023; and Itoh et al., Journal of Luminescence, 2009).", "With spin–orbit coupling a gap in r²SCAN+U is usually too narrow, so it needn't be nearer the real one than the gap without.", "r²SCAN+U can choose the wrong magnetic order, or give one to a crystal that really has none."], "caution": "The crystal's structure or ground state is in some doubt; see the notes after the results.", "values": {"refractive_index_at_long_wavelengths": 1.6, "electronic_permittivity": 2.56, "refractive_index_at_589_nm": 1.63, "refractive_index_at_589_nm_by_polarisation": {"across c": 1.64, "along c": 1.62}, "birefringence_at_long_wavelengths": 0.018, "birefringence_at_589_nm": 0.02, "abbe_number": 25, "onset_of_direct_absorption_at_1_per_μm_eV": 3.31, "onset_above_band_gap_eV": 0.01, "onset_of_direct_absorption_at_10_per_μm_eV": 3.64, "direct_absorption_at_589_nm_per_μm": 0, "efficiency_of_an_ideal_solar_cell_0.5_μm_thick_by_direct_absorption_percent": 1.6}, "structure": {"cell": {"a": 7.535, "c": 14.601}, "sites": [["Cs", "2b", 0, 0, 0], ["Sr", "2c", "1/3", "2/3", 0.25], ["U", "2d", "2/3", "1/3", 0.25], ["Cl", "12i", 0.0117, 0.3829, 0.6425]], "relaxed_in": "r²SCAN+U (U = 1 eV on uranium)", "starting_structure": "a calculated one from the Alexandria database"}, "ground_state": {"method": "r²SCAN+U", "program": "dft", "energy_above_hull_meV_per_atom": 40, "magnetic_order": "ferromagnetic", "kind_of_order_is_decided_in_this_method": false}, "notes_on_the_results": {"notes": ["Every transition is moved up by 0.72 eV, which makes the least direct gap 3.31 eV, as in HSE06. That is also its band gap, to within 0.02 eV.", "The transition across r²SCAN+U's least direct gap, at M, is weak: its Kane energy 2|p|²/m is 0.05 eV, as a mean over polarisations. Several states lie at each end, and the Kane energy is summed over those at one end. No transition at that point up to 3.0 eV higher has a mean Kane energy of 1 eV.", "Up to 10 eV, the mean ε₂, smoothed by 0.1 eV, has peaks of 1.1 at 3.8 eV, 2.8 at 7.7 eV and 3.4 at 9.2 eV.", "The remaining notes are on the crystal's structure and ground state.", "The magnetic order is undecided, since the lowest states are too close to rank with confidence. The spins lie 7.5 Å or more apart and hardly couple, so they would be paramagnetic at all but the lowest temperatures."]}, "run_times": {"this_property": ["HSE06 single point with band energies (18 atoms, 12 k-points, bands at 3 k-points, spin-polarised): 9.4 min on 16 vCPUs (Intel Xeon).", "HSE06 single point with band energies (18 atoms, 12 k-points, bands at 3 k-points, spin-polarised): 6.7 min on 32 vCPUs (Intel Xeon).", "PBEsol+U single point, 9 runs (18 atoms, 4 k-points, spin-polarised): 16 s to 4.8 min each on 4 vCPUs (Intel Xeon), summing to 27 min.", "PBEsol+U search for the lowest filling of the orbitals (18 atoms, 4 k-points, spin-polarised, light settings): 6.8 min on 4 vCPUs (Intel Xeon).", "r²SCAN+U single point with independent-particle optics, 2 runs (18 atoms, 75 k-points, spin-polarised): 78 s (1 k-point for the optics, 81 empty bands) and 21 min (154 empty bands, k·p interpolation between the k-points) on 16 vCPUs (Intel Xeon).", "Together these used 14 vCPU-hours."]}}